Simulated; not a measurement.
{"formula": "Sr3ZnCoO6", "space_group": "C2/c", "property": "surface energy and band edges", "of": {"face": "(1 1 0)", "terminations": ["O, with SrZn at 0.15 Å, O at 0.32 Å, Sr at 1.04 Å and O at 1.19 Å beneath it as cut", "Sr, with O at 0.19 Å beneath it as cut"]}, "method": {"name": "r²SCAN+U (U = 2.3 eV on Co) on a slab, with HSE06 for the band edges that are marked so", "program": "dft", "known_error": "Magnets with a gap are untested, and on ten faces of other crystals ionisation energies were on average 0.8 eV too low in r²SCAN and 0.4 eV off in HSE06, and up to 1.7 and 1.1 too low. No slab in those tests had a U."}, "notes": ["The slab was started in the crystal's magnetic order, and no other was tried at the face.", "The band edges are the crystal's own, and leave out the face's states in the gap, which either side may hold.", "The moments are sizes, for each element's outermost atoms, however deep those lie. Each is within a sphere whose radius is about 0.4 of its atom's shortest bond, so a change in that bond at the face changes the value by that alone.", "The cut breaks 23.1 Sr–O (2.50 to 2.69 Å), 4.6 Zn–O (2.12 to 2.19 Å) and 2.3 Co–O (1.90 Å) bonds per nm², for the two new faces together.", "The slab's two sides differ, so its energy and stress are their means, and any pair of numbers is in the order of the terminations.", "The slab is bare and stoichiometric. A learned potential (PET-OMat) chose its cut and starting positions, from which r²SCAN+U relaxed it, with its middle held. A reconstruction may have been missed.", "The remaining notes are on the crystal's structure and ground state.", "The crystal's structure is within 0.1 Å of space group R-3c.", "In our tests on oxides, the gap in r²SCAN with a U missed measured ones by 0.5 eV on average, and was about as often too wide as too narrow.", "r²SCAN+U can choose the wrong magnetic order, or give one to a crystal that really has none.", "With a U, an order of the d orbitals can distort a crystal far more than it really does."], "caution": "Some of these results are doubtful; see the notes after them.", "structure": {"cell": {"a": 9.02, "b": 9.495, "c": 6.632, "beta": 93.65}, "sites": [["Sr", "4e", 0, 0.1143, 0.25], ["Sr", "8f", 0.1827, 0.4318, 0.3858], ["Zn", "4e", 0, 0.7476, 0.25], ["Co", "4c", 0.25, 0.25, 0], ["O", "8f", 0.0702, 0.3441, 0.0441], ["O", "8f", 0.1321, 0.0929, 0.9143], ["O", "8f", 0.2231, 0.3151, 0.7237]], "relaxed_in": "r²SCAN+U (U = 2.3 eV on Co)", "starting_structure": "a measured one from the Crystallography Open Database", "slab": {"atoms": 66, "thickness_A": 19.6, "surface_cell": {"a": 6.55, "b": 6.63, "gamma": 87.5}}}, "values": {"mean_surface_energy_J_per_m2": 1.2, "ionisation_energy_eV": [4.5, 4.13], "electron_affinity_eV": [2.84, 2.47], "ionisation_energy_hse06_eV": [5.23, 5.0], "electron_affinity_hse06_eV": [2.36, 2.14], "filled_surface_states_above_valence_top_eV": 0.22, "empty_surface_states_below_conduction_bottom_eV": 0.2, "mean_tensile_surface_stress_averaged_over_directions_N_per_m": 1.0, "outer_atoms_move_out_from_slab_middle_A": [{"O": -0.05}, {"Sr": -0.17}], "moment_within_spheres_of_topmost_atoms_μB": [{"Co": 1.02}, {"Co": 0.99}], "their_moment_within_spheres_in_the_crystal_μB": [{"Co": 1.01}, {"Co": 1.01}]}, "ground_state": {"method": "r²SCAN+U", "program": "dft", "energy_above_hull_meV_per_atom": 0, "magnetic_order": "antiferromagnetic", "kind_of_order_is_decided_in_this_method": false}, "notes_on_the_results": {"notes": ["In HSE06 the crystal and the slab may have their open shells in different states, so its band edges are less sure.", "In the slab's middle, the orbitals that have a U started from the crystal's own filling. Near its faces they went on from a thinner slab's, which had started from that too. The free atoms were slightly shaken. Some or all of the outer Co ions ended in another filling than the crystal's. The outer ions' other fillings weren't searched, and one may lie lower.", "Another cut of this face, which the learned potential puts about as low or lower, wasn't calculated to the end or failed a check.", "The remaining notes are on the crystal's structure and ground state.", "The crystal's relaxation began in space group R-3c with 22 atoms in the primitive cell, and didn't keep that symmetry.", "The magnetic order is undecided, since the lowest states are too close to rank with confidence."]}, "run_times": {"this_property": ["The learned potential PET-OMat, first guess at the structure, which DFT may not use (22 atoms): 8 s on 4 vCPUs (AMD EPYC).", "The learned potential PET-OMat, screening and relaxations of candidate slabs, 3 runs (at most 96 atoms): from 1.8 min (1 face) to 5.2 min (14 faces) on 16 vCPUs (AMD EPYC), summing to 9.2 min.", "r²SCAN+U single point, 22 runs (spin-polarised): from 30 s (22 atoms, 4×4×4 k-mesh) to 15 min (110 atoms, 12 k-points, cell with vacuum) on 16 vCPUs (Intel Xeon), summing to 1.7 h.", "r²SCAN+U relaxation in a fixed cell, 13 runs (spin-polarised): from 57 s (22 atoms, 72 k-points, 5 steps) to 9.9 min (110 atoms, 6 k-points, cell with vacuum, 6 steps) on 16 vCPUs (Intel Xeon), summing to 60 min.", "r²SCAN+U single point with band energies, 6 runs (spin-polarised): from 34 s (22 atoms, 30 k-points, bands at 1 k-point) to 16 min (110 atoms, 12 k-points, bands at 17 k-points, cell with vacuum) on 16 vCPUs (Intel Xeon), summing to 46 min.", "HSE06 single point with band energies (22 atoms, 30 k-points, bands at 3 k-points, spin-polarised): 2.4 min on 16 vCPUs (Intel Xeon).", "HSE06 single point, with its SCF unconverged (66 atoms, 4 k-points, spin-polarised, cell with vacuum): 29 min on 16 vCPUs (Intel Xeon).", "HSE06 single point, unfinished (66 atoms, 4 k-points, spin-polarised, cell with vacuum): 5.0 h on 16 vCPUs (Intel Xeon).", "HSE06 single point, 3 runs (44 atoms, 4 k-points, spin-polarised, cell with vacuum): 83 min to 3.2 h each on 16 vCPUs (Intel Xeon), summing to 7.6 h.", "Together these used 268 vCPU-hours.", "These runs were for 5 cuts of its faces together."]}}